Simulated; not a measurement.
{"formula": "Li4SeO5", "space_group": "C2/c", "property": "point defect", "of": {"defect": "interstitial Li"}, "method": {"name": "r²SCAN supercell at one k-point, searched from several starting structures in PBEsol, corrected for its size, and set against HSE06's band edges", "program": "VASP 6.6.1, with our DFT code for the band edges and the permittivity, and pydefect 0.10.1 for the correction"}, "notes": ["Charges from +1 to −1 were calculated, in a supercell of 80 atoms whose images lie 9.7 Å apart. There, at one mean-value k-point, away from Γ, VASP relaxed seven defect structures with PBEsol, and then, with r²SCAN, the best at each charge that the defect held. A relaxation stops, often at its first step in the second functional, once it is predicted to gain under 4 meV more in the first or 8 meV in the second, and that gain is counted. One that runs out of steps may have up to 50 meV left. The size correction (after Kumagai and Oba) uses a static permittivity of 5.8 to 12.8 by axis.", "Only its likeliest places were calculated, so a lower one may have been missed. Only the nearest neighbours are listed, so longer bonds may be left out. HSE06 often makes so wide a gap too narrow, by a few tenths of an eV or, in the widest, by over 2 eV, so levels may lie further from one edge or both than is given, and one just inside the true gap may be missed. The edges' error also passes into the formation energies of charged states, and of those with a shallow or localised carrier.", "The remaining notes are on the crystal's structure and ground state.", "The gap in r²SCAN is typically 20 to 30% too narrow, by our tests."], "caution": "Some of these results are doubtful; see the notes after them.", "values": {"host_band_gap_eV": 4.81, "stable_charges": [1, 0], "further_charges_may_be_stable": true, "transition_levels": [{"charges": "+1/0", "above_valence_band_eV": 3.6, "below_conduction_band_eV": 1.21}], "formation_energy_with_fermi_level_at_valence_band_top_eV": {"+1": -1.36, "0": 2.24}, "formation_energy_with_fermi_level_in_mid_gap_eV": 1.04, "growth_for_these_energies": {"favours_the_defect": "most", "chemical_potentials_from_elements_at_0_K_eV": {"Li": -2.38}, "in_equilibrium_with": ["solid Li₂O from the Materials Project", "solid Li₂SeO₃ (structure by analogy)"]}, "opposite_growth": {"chemical_potentials_from_elements_at_0_K_eV": {"Li": -2.46}, "in_equilibrium_with": ["O₂ gas at 1000 K and 1 bar", "solid Li₂SeO₃ (structure by analogy)"], "adds_to_formation_energy_eV": 0.08}, "unpaired_electrons": {"+1": 0, "0": 1}, "capture_of_a_carrier": {"charge_before": 0, "captures": "hole", "zero_phonon_line_eV": 3.6, "relaxation_energy_eV": 1.96, "mean_phonon_energy_meV": 65, "huang_rhys_factor": 30.2, "classical_barrier_to_nonradiative_capture_eV": 0.34, "emission_peak_if_radiative_eV": 1.64, "emission_width_at_300_K_eV": 0.91}}, "structure": {"cell": {"a": 8.692, "b": 5.725, "c": 7.797, "beta": 98.22}, "sites": [["Li", "8f", 0.1063, 0.1717, 0.4432], ["Li", "8f", 0.1984, 0.3354, 0.1464], ["Se", "4e", 0, 0.6714, 0.25], ["O", "4e", 0, 0.3711, 0.25], ["O", "8f", 0.0889, 0.1785, 0.9265], ["O", "8f", 0.178, 0.3288, 0.6596]], "relaxed_in": "r²SCAN", "starting_structure": "a calculated one from the Materials Project"}, "ground_state": {"method": "r²SCAN", "program": "our DFT code", "energy_above_hull_meV_per_atom": 0, "magnetic_order": "none"}, "notes_on_the_results": {"notes": ["Aligned by the mean electrostatic potential, HSE06's valence-band top lies 0.88 eV below r²SCAN's, and its conduction-band bottom 0.49 eV above r²SCAN's, whose gap is 3.44 eV with the supercell's settings. Unless it is said below, a deep level stays put while those edges move, so its depth changes by that edge's shift.", "At a charge of +1, it has 6 O at 1.94 to 2.27 Å and 4 Li at 2.19 to 2.36 Å. At a charge of 0, with one unpaired electron and 91% of the atoms' spin on four O and one Se, it has 6 O at 1.96 to 2.32 Å and 4 Li at 2.25 to 2.33 Å. At a charge of −1, it has 5 O at 1.91 to 2.22 Å and 2 Li at 2.17 to 2.25 Å.", "From its element at 0 K, whatever else that would form, it costs 2.38 eV less.", "At a charge of 0 the defect can capture a hole from the valence-band top, which frees 3.60 eV. The atoms then move, by 2.8 amu^½ Å in mass-weighted distance, and give 1.96 eV to phonons, so the emission peaks at 1.64 eV. Of that relaxation, 0.41 eV is the correction for the cell's size, mostly for the ions' polarisation beyond it. The motion and its forces are only those within the cell. By the forces that set off that motion, the phonons' mean energy is 65 meV, and so the Huang–Rhys factor is 30. That makes the band 0.84 eV wide at half its height in the cold, and 0.91 eV at 300 K. The two states' parabolas cross 0.34 eV up, which is the classical barrier to capture without light. Any error in HSE06's gap passes into these energies. Stiff modes rule the phonons' mean energy, so the Huang–Rhys factor is a lower bound. The hole is taken from its band's edge, though by this method it first traps itself in this crystal, by 0.94 eV, which would lower the zero-phonon line by as much. In our tests in GaN, this method's emission peaks were 0.15 to 0.9 eV too low.", "At a charge of −1 the defect has more electrons than its kind usually holds. The extra electrons may be trapped on the host's atoms beside it, and no run shows whether they would be lower if trapped far away.", "A charge more negative than 0 would be unusual for this defect, and isn't counted. Whether a charge more negative than 0 is stable isn't known, since that turns on an energy that this method can't give.", "These numbers aren't settled, and are only for information. With the Fermi level at the valence-band top, the formation energy came out at 6.04 eV at a charge of −1. Counted from the valence-band top, the runs put the level (0/−1) at 3.80 eV.", "O₂ is taken as no richer than at 1000 K and 1 bar, and all else is at 0 K. With the Fermi level less than 1.36 eV above the valence-band top its energy is below zero, so it would form until it had pushed the Fermi level back.", "The remaining notes are on the crystal's structure and ground state.", "Learned potentials relaxed some other structures of this formula and put them higher, and DFT didn't calculate them, so one may still be lower."], "on_the_method": {"known_error": "This sort of defect wasn't checked systematically, but donors' levels deeper than 0.1 eV were 0.4 eV from measured ones on average, and anion vacancies' 0.6 eV; formation energies were 0.5 eV off for Schottky and Frenkel pairs, nearly all in halides, and a like calculation of neutral oxygen vacancies was 0.8 eV off."}}, "run_times": {"this_property": ["Our DFT code, r²SCAN single point (20 atoms, 48 k-points): 14 s on 4 vCPUs (Intel Xeon Platinum 8175M).", "Our DFT code, HSE06 single point with band energies (20 atoms, 30 k-points, bands at 2 k-points): 23 s on 16 vCPUs (AMD EPYC).", "Our DFT code, r²SCAN single point with band energies (20 atoms, 108 k-points, bands at 4 k-points): 7 s on 4 vCPUs (AMD EPYC).", "Our DFT code, r²SCAN DFPT Γ-point phonons, permittivity and Born charges with their ground state (20 atoms, 48 k-points, further k-points of its own for the field's response): 25 s on 16 vCPUs (AMD EPYC).", "pydefect, finite-size charge corrections, 9 runs: 2 to 3 s each on 4 vCPUs, summing to 23 s.", "Its runs, timed or not, include those on the perfect crystal, and any on an element, but not those behind its hull of competing phases."]}}